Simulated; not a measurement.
{"formula": "BaAgNbS4", "space_group": "P2_1/m", "property": "Seebeck coefficient against doping and temperature", "of": {"carriers": "holes"}, "method": {"name": "Boltzmann equation at a constant relaxation time, on HSE06's bands with spin–orbit coupling, as our own script fitted them to its levels and r²SCAN's", "program": "The DFT code and BoltzTraP2 26.3.1", "known_error": "In our only tests with gaps over 1 eV in r²SCAN, on three oxides and TiCoSb, whose gaps reach 2.2 eV, it fell short of all 14 measured coefficients, typically by a third. Our checks add no k-points between the lines that a note describes, so a value can occasionally be off by several times what they show, above all where many bands cross near an edge, as in a supercell."}, "notes": ["Each mass is that of one parabolic band with as many holes and the same conductivity or Seebeck coefficient.", "The values without an axis are for grains of all orientations side by side. In so low a symmetry the axes are the conductivity's principal ones, which are found anew at each doping and temperature.", "While one sign of carrier conducts, the coefficient depends on how the relaxation time changes with energy, and not on its length. The second set of values has scattering in proportion to the density of states, which in doped crystals missed measurements by more, nearly always falling short, and sometimes had the wrong sign.", "Doping only moves the Fermi level in the static crystal's bands, which is crude at 10²¹ per cm³. Phonon drag and polarons are left out, and whether the crystal can be so doped or so heated isn't calculated.", "The remaining notes are on the crystal's structure and ground state.", "r²SCAN+rVV10 puts Cu's and Ag's filled d levels too high, so such a compound's gap is typically 0.6 to 1.1 eV too narrow, and can close."], "caution": "Some of these results are doubtful; see the notes after them.", "structure": {"cell": {"a": 6.093, "b": 7.125, "c": 8.524, "beta": 104.82}, "sites": [["Ag", "2e", 0.2096, 0.25, 0.3714], ["Ba", "2e", 0.2546, 0.25, 0.9194], ["Nb", "2e", 0.6991, 0.25, 0.3147], ["S", "2e", 0.8575, 0.25, 0.0959], ["S", "2e", 0.9565, 0.25, 0.5602], ["S", "4f", 0.4621, -0.0022, 0.2716]], "relaxed_in": "r²SCAN+rVV10", "starting_structure": "a calculated one from the Alexandria database"}, "values": {"net_doping_per_cm3": [1e+18, 1e+19, 1e+20, 1e+21], "seebeck_coefficient_microvolt_per_K": {"300 K": [592, 395, 209, 80], "600 K": [704, 506, 312, 143], "900 K": [763, 564, 368, 182]}, "seebeck_coefficient_with_scattering_by_density_of_states_microvolt_per_K": {"300 K": [528, 331, 145, 25], "600 K": [624, 426, 232, 69], "900 K": [686, 488, 292, 113]}, "seebeck_coefficient_by_axis_microvolt_per_K": {"best conducting": {"300 K": [581, 384, 199, 75], "600 K": [693, 495, 302, 135], "900 K": [754, 556, 359, 175]}, "second": {"300 K": [620, 422, 231, 99], "600 K": [733, 535, 340, 168], "900 K": [787, 588, 391, 201]}, "third": {"300 K": [592, 395, 207, 63], "600 K": [686, 488, 292, 112], "900 K": [739, 541, 344, 158]}}, "conductivity_over_relaxation_time_1e18_per_ohm_m_s": {"300 K": [0.02, 0.2, 1.9, 15], "600 K": [0.016, 0.16, 1.6, 13], "900 K": [0.013, 0.13, 1.3, 11]}, "conductivity_over_relaxation_time_by_axis_1e18_per_ohm_m_s": {"best conducting": {"300 K": [0.034, 0.34, 3.2, 23], "600 K": [0.025, 0.25, 2.4, 20], "900 K": [0.019, 0.19, 1.9, 16]}, "second": {"300 K": [0.014, 0.14, 1.5, 15], "600 K": [0.015, 0.15, 1.5, 14], "900 K": [0.013, 0.13, 1.3, 12]}, "third": {"300 K": [0.011, 0.11, 1.1, 8.4], "600 K": [0.0087, 0.087, 0.85, 6.4], "900 K": [0.0063, 0.063, 0.61, 5.0]}}, "fermi_level_below_the_valence_band_top_eV": {"300 K": [-0.11, -0.05, 0.02, 0.14], "600 K": [-0.29, -0.17, -0.05, 0.1], "900 K": [-0.5, -0.32, -0.14, 0.06]}, "conductivity_mass_in_electron_masses": {"300 K": [1.4, 1.4, 1.5, 1.8], "600 K": [1.7, 1.8, 1.8, 2.1], "900 K": [2.2, 2.2, 2.2, 2.5]}, "seebeck_mass_in_electron_masses": {"300 K": [2.2, 2.2, 2.2, 2.8], "600 K": [2.6, 2.6, 2.6, 2.9], "900 K": [2.7, 2.7, 2.7, 2.7]}, "highest_power_factor_over_relaxation_time_1e10_W_per_m_K2_s": {"300 K": 10, "600 K": 27, "900 K": 37}, "doping_at_that_power_factor_per_cm3": {"300 K": 5e+20, "600 K": 1e+21, "900 K": 1e+21}, "seebeck_coefficient_at_that_power_factor_microvolt_per_K": {"300 K": 112, "600 K": 146, "900 K": 182}, "gap_of_these_bands_eV": 2.62}, "ground_state": {"method": "r²SCAN+rVV10", "program": "dft", "energy_above_hull_meV_per_atom": 64, "magnetic_order": "none"}, "notes_on_the_results": {"notes": ["The bands are r²SCAN's, corrected by a fit to HSE06's own levels at 36 k-points. Near the edges the fit misses a point that is left out of it by about 5 meV, on average.", "The bands have a gap of 2.62 eV, against a gap of 2.00 eV in r²SCAN with spin–orbit coupling.", "Within 0.3 eV of their top, the valence bands have maxima at the zone-boundary point k = (0.5, 0, 0) (one valley), at the zone-boundary point k = (0.5, 0, 0) (one valley, 0.04 eV lower) and at the zone-boundary point k = (0, 0.5, 0.5) (one valley, 0.23 eV lower). Here k is in the reciprocal axes of the conventional cell. Valleys with a barrier of under 15 meV between them count as one. Where two bands cross, the interpolation can make the crossing look like a valley.", "The sums count the calculated bands' states within 1.2 eV of the band edges, with BoltzTraP2's limit on the Fermi function's argument (fd._FD_XMAX) set to 60. For the second set, our script finds the mean squared velocity at each energy in bins of 0.005 meV, on up to eight randomly shifted k-meshes.", "BoltzTraP2 interpolated the bands from 648 k-points that symmetry leaves distinct, and misses further points near the edges by about 1 meV. The crystal's lattice planes lie up to 8.2 Å apart, so each k-point near a band edge was put on a line of 16 across the zone, at right angles to those planes. As a check, the sums were repeated with lines of half as many, and with a Fourier series that is smoother from one line to the next, each time with other random shifts. That changes the given tables of Seebeck coefficients and conductivities by 1% or less, with a coefficient's size taken as at least 86 μV/K and at most 500.", "The highest power factor is sought among the dopings of 10¹⁷ to 10²¹ per cm³ that give the coefficient the carriers' own sign, and leave the Fermi level within 0.5 eV of the gap. At 900 K it is still rising at one of those limits."]}, "run_times": {"this_property": ["r²SCAN single point (14 atoms, 24 k-points): 12 s on 4 vCPUs (AMD EPYC).", "r²SCAN single point (14 atoms, 120 k-points): 15 s on 16 vCPUs (AMD EPYC).", "r²SCAN single point with band energies (14 atoms, 24 k-points, bands at 87 k-points): 15 s on 16 vCPUs (AMD EPYC).", "r²SCAN single point with band energies, 2 runs (14 atoms, 24 k-points): 22 s (bands at 36 k-points) and 23 s (bands at 38 k-points) on 4 vCPUs (AMD EPYC).", "r²SCAN+SOC single point with band energies, 8 runs (14 atoms, 24 k-points): from 6 s (bands at 6 k-points) to 1.7 min (bands at 85 k-points) on 16 vCPUs, summing to 5.1 min.", "Gaussian-process model of a hybrid's correction to the bands, 3 runs: 2 to 3 s each on 4 vCPUs (Intel Xeon), summing to 7 s.", "HSE06+SOC single point with band energies, 2 runs (14 atoms, 12 k-points, light settings): 81 s (bands at 18 k-points) and 4.0 min (bands at 12 k-points) on 16 vCPUs (AMD EPYC).", "r²SCAN+SOC single point with band energies, 4 runs (14 atoms, 24 k-points): from 95 s to 2.1 min (both of those: bands at 87 k-points) on 16 vCPUs (Intel Xeon), summing to 7.3 min.", "BoltzTraP2, band interpolation and Boltzmann transport, 3 runs (14 atoms, 15 bands): from 18 s (648 irreducible k-points) to 26 s (380 irreducible k-points) on 4 vCPUs, summing to 67 s.", "BoltzTraP2, band interpolation and search for valleys (14 atoms, 15 bands, 305 irreducible k-points): 2 s on 4 vCPUs (Intel Xeon).", "Together these used 5.0 vCPU-hours."]}}